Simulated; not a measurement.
{"formula": "CuSi2P3", "space_group": "Cc", "property": "point defect", "of": {"defect": "Mg on Cu's site"}, "method": {"name": "HSE06 supercell at one k-point, with the atoms held where r²SCAN left them after a search in PBEsol, and corrected for its size", "program": "VASP 6.6.1, with our DFT code for the band gap and the permittivities, and pydefect 0.10.1 for the correction", "known_error": "Twenty donors' levels were 0.13 eV from measured ones on average, but the eight deeper than 0.1 eV were 0.3 off and the worst 1.2."}, "notes": ["Only the nearest neighbours are listed, so longer bonds may be left out.", "A shallow level's depth isn't the hybrid's own, since the model takes its mass and permittivity from the study in r²SCAN."], "caution": "Some of these results are doubtful; see the notes after them.", "structure": {"cell": {"a": 6.383, "b": 11.104, "c": 6.389, "beta": 109.06}, "sites": [["Cu", "4a", 0, 0.0859, 0], ["Si", "4a", 0.0054, 0.249, 0.497], ["Si", "4a", 0.4834, 0.0824, 0.4958], ["P", "4a", 0.1176, 0.0832, 0.3729], ["P", "4a", 0.1245, 0.2526, 0.8769], ["P", "4a", 0.1267, 0.4183, 0.374]], "relaxed_in": "r²SCAN", "starting_structure": "a calculated one from the Alexandria database"}, "values": {"host_band_gap_eV": 0.98, "stable_charges": [1, 0], "further_charges_may_be_stable": true, "transition_levels": [{"charges": "+1/0", "above_valence_band_eV": 0.95, "below_conduction_band_eV": 0.03, "kind": "shallow donor"}]}, "ground_state": {"method": "r²SCAN", "program": "our DFT code", "energy_above_hull_meV_per_atom": 0, "magnetic_order": "none"}, "notes_on_the_results": {"notes": ["Charges from +1 to −1 were calculated, in a supercell of 48 atoms whose images lie 9.8 Å apart. There, at one mean-value k-point, away from Γ, VASP relaxed ten defect structures with PBEsol, and then, with r²SCAN, the best at each charge that the defect held. A relaxation stops, often at its first step in the second functional, once it is predicted to gain under 4 meV more in the first or 8 meV in the second, and that gain is counted. One that runs out of steps may have up to 50 meV left. The size correction (after Kumagai and Oba) uses a static permittivity of 12.4 to 13.1 by axis, from our DFT code's perturbation theory with r²SCAN. That functional gives this crystal a direct gap of only 0.52 eV, so the permittivity is a rough one, from a coarse k-mesh that avoids the points of high symmetry.", "VASP then ran HSE06 on two of the defect's structures and on the perfect cell, with the atoms held. Those are the states that were stable in r²SCAN or might become so, and the hybrid hasn't tested any other charge. The valence-band top is the perfect cell's highest level, moved by r²SCAN's step from its k-point to the true top, and the gap of 1.0 eV is HSE06's by our DFT code.", "As the Fermi level rises through the gap, the defect's charge goes from +1 to 0. (+1/0) is shallow: no deeper state of its electron was found, and a hydrogen-like model with a calculated band mass of 0.38 free-electron masses binds it by roughly 0.032 eV. No negative state was found to be stable in the gap.", "Counting from the valence-band top, the study from r²SCAN's energies, in the same gap, has (+1/0) shallow, about 0.032 eV from the conduction-band bottom by a hydrogen-like model.", "At a charge of +1, it has 4 P at 2.41 to 2.46 Å, where Cu had 4 P at 2.26 Å.", "In HSE06 some of the charge is in a band at a charge of 0, so that state is left out.", "At a charge of −1 the extra electrons spread widely from each of the search's usual starting structures that settled in PBEsol, whose conduction band lies too low. So four distorted starting structures were relaxed again at a k-point where that band lies 0.37 eV higher. None gave a settled structure with those electrons localised in the gap. A DX centre isn't ruled out.", "These further numbers aren't settled. A state at a charge of 0 isn't counted, since some of the charge is in a band. If it is counted, then by HSE06's own states, at +1 and 0, (+1/0) lies 0.07 eV below the conduction-band bottom. The energy of so spread an electron depends on the cell. At its one k-point, the perfect crystal's lowest empty level lies 0.37 eV above the conduction-band bottom, and the electron gains up to 0.15 eV by exchange with itself.", "The remaining notes are on the crystal's structure and ground state.", "At its size, the gap in r²SCAN is typically 20 to 40% too narrow, by our tests, and can be under half the real one."]}, "run_times": {"this_property": ["Our DFT code, r²SCAN single point (12 atoms, 36 k-points): 8 s on 4 vCPUs (AMD EPYC).", "Our DFT code, HSE06 single point with band energies (12 atoms, 80 k-points, bands at 4 k-points): 1.9 min on 16 vCPUs (AMD EPYC).", "Our DFT code, r²SCAN single point with band energies (12 atoms, 100 k-points, bands at 4 k-points): 13 s on 4 vCPUs (AMD EPYC).", "Our DFT code, r²SCAN DFPT permittivity and Born charges with their ground state (12 atoms, 36 k-points): 66 s on 16 vCPUs (AMD EPYC).", "Our DFT code, r²SCAN DFPT Γ-point phonons with their ground state (12 atoms, 36 k-points): 7.7 min on 16 vCPUs (AMD EPYC).", "pydefect, finite-size charge corrections, 10 runs: 2 to 3 s each on 4 vCPUs (AMD EPYC), summing to 22 s.", "Its runs, timed or not, include those on the perfect crystal, and the semilocal search for the defect's structures."]}}